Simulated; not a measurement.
{"formula": "Ba2Yb(BO3)2Cl", "space_group": "P2_1/m", "property": "relaxed structure and formation energy", "method": {"name": "r²SCAN", "program": "dft", "known_error": "On oxides and halides in our tests, it missed measured formation enthalpies by 0.07 eV per atom and volumes by 1% on average."}, "notes": ["A learned potential took the relaxation's first steps, and DFT finished it. No distortion of lower symmetry was looked for, except any that an order of spins or orbitals brings, so the crystal may be unstable against one.", "The values with spin–orbit coupling rest on a further run, with no atom moved and the spins started along c. All the others leave it out.", "The hull is built from a list of measured and predicted phases of these elements, in the same method. Most of those were relaxed by a learned potential and then loosely by DFT, which in a few left the potential's cell as it was.", "A label such as Ba1 counts that element's sites, in the structure's order.", "Our list of phases has no other structure of this formula, so none was compared.", "r²SCAN binds trivalent Yb too weakly, by about 0.6 eV for each Yb atom beyond its usual error, and divalent YbCl₂ by 0.4, in our tests against measurement. It also puts Yb's filled 4f levels too high, which narrows the gap of a compound of divalent Yb or closes it.", "Beside the open 4f shell of trivalent Ce, Eu or Yb, the gap in r²SCAN usually opens at the 4f levels, and was 4 to 8 times too narrow in our tests on five oxides.", "With spin–orbit coupling a gap in r²SCAN is usually too narrow, so it needn't be nearer the real one than the gap without.", "r²SCAN can choose the wrong magnetic order, or give one to a crystal that really has none."], "caution": "Some of these results are doubtful; see the notes after them.", "values": {"formation_energy_eV_per_atom": -3.102, "energy_above_hull_meV_per_atom": 0, "cohesive_energy_eV_per_atom": 6.17, "band_gap_eV": 0.93, "gap_is_direct": false, "least_direct_gap_eV": 0.99, "density_g_per_cm3": 5.29, "volume_Å3_per_atom": 15.72, "magnetic_order": "ferromagnetic", "kind_of_order_is_decided_in_this_method": false, "net_moment_μB_per_formula_unit": 1.0, "formation_energy_with_spin_orbit_eV_per_atom": -3.112, "band_gap_with_spin_orbit_eV": 0.78, "dimensions_of_bonding": 3, "is_polar": false, "nearest_neighbours_Å": {"B–O": 1.35, "Yb–O": 2.22, "Ba–O": 2.63, "Ba–Cl": 3.17}, "neighbours": {"Ba1": "8 O at 2.72 to 3.30 Å and 2 Cl at 3.52 Å", "Ba2": "5 O (2 at 2.63, 1 at 2.75 and 2 at 2.95 Å) and 4 Cl (1 at 3.17, 1 at 3.24 and 2 at 3.38 Å)", "Yb": "7 O (2 at 2.22, 3 at 2.26 and 2 at 2.37 Å)", "B1 and B2": "3 O at 1.35 to 1.39 Å", "O1": "1 B at 1.37 Å and 4 Ba (1 at 2.75, 1 at 2.82 and 2 at 2.95 Å)", "O2": "1 B at 1.35 Å, 1 Yb at 2.26 Å and 3 Ba (2 at 2.96 and 1 at 3.30 Å)", "O3": "1 B at 1.38 Å, 1 Yb at 2.22 Å and 2 Ba at 2.63 and 2.77 Å", "O4": "1 B at 1.39 Å, 2 Yb at 2.26 and 2.37 Å and 1 Ba at 2.72 Å", "Cl": "6 Ba at 3.17 to 3.52 Å"}, "shortest_distances_of_other_pairs_Å": {"Ba–B": 3.14, "Yb–Yb": 3.69, "Ba–Yb": 3.8, "Ba–Ba": 3.83}, "lowest_mixture_of_other_formulas": [{"formula": "Ba3Yb(BO3)3", "space_group": "P6_3cm", "share_of_atoms": 0.667, "formation_energy_eV_per_atom": -3.098, "structure_is_from": "the Materials Project"}, {"formula": "YbBO3", "space_group": "C2/c", "share_of_atoms": 0.208, "formation_energy_eV_per_atom": -3.151, "structure_is_by_analogy": true}, {"formula": "BaCl2", "space_group": "Fm-3m", "share_of_atoms": 0.125, "formation_energy_eV_per_atom": -2.951, "structure_is_from": "the Materials Project"}], "energy_above_that_mixture_meV_per_atom": -11}, "measured": ["Measured at an unlisted temperature: a = 6.397 Å, b = 5.279 Å, c = 11.222 Å and β = 96.17° (Kristallografiya 34, 1422, 1989; COD 1510677). The relaxed volume is 0.1% larger. In the measured cell, the relaxed fractional coordinates put every atom within 0.04 Å of its measured place.", "Measured: volume 15.70 Å³/atom (diffraction)."], "structure": {"cell": {"a": 6.399, "b": 5.275, "c": 11.246, "beta": 96.25}, "sites": [["Ba", "2e", 0.0915, 0.25, 0.2042], ["Ba", "2e", 0.3441, 0.25, 0.5767], ["Yb", "2e", 0.3477, 0.25, 0.9145], ["B", "2e", 0.6231, 0.25, 0.2715], ["B", "2e", 0.7885, 0.25, 0.9287], ["O", "2e", 0.4769, 0.25, 0.3522], ["O", "2e", 0.9938, 0.25, 0.91], ["O", "4f", 0.2917, 0.5263, 0.7657], ["O", "4f", 0.3276, 0.5297, 0.0653], ["Cl", "2e", 0.8517, 0.25, 0.5873]], "relaxed_in": "r²SCAN", "before_relaxation": {"source": "a measured one from the Crystallography Open Database", "space_group": "P2_1/m", "cell": {"a": 6.397, "b": 5.279, "c": 11.222, "beta": 96.17}, "sites": [["Ba", "2e", 0.0902, 0.25, 0.2047], ["Ba", "2e", 0.343, 0.25, 0.5757], ["Yb", "2e", 0.3479, 0.25, 0.9143], ["B", "2e", 0.627, 0.25, 0.27], ["B", "2e", 0.792, 0.25, 0.927], ["O", "2e", 0.474, 0.25, 0.352], ["O", "2e", 0.993, 0.25, 0.908], ["O", "4f", 0.293, 0.526, 0.7666], ["O", "4f", 0.325, 0.53, 0.0655], ["Cl", "2e", 0.8522, 0.25, 0.5863]]}}, "notes_on_the_results": {"notes": ["Another state ties with parallel spins, which are shown by convention.", "Through its 8 O and 2 Cl, Ba1 shares faces with 1 Ba and 1 Yb, edges with 8 Ba, 2 Yb and 3 B, and corners with 2 Ba, 2 Yb and 2 B. Through its 5 O and 4 Cl, Ba2 shares faces with 3 Ba, edges with 8 Ba, 1 Yb and 2 B, and corners with 4 Ba and 1 B. Through its 7 O, Yb shares a face with 1 Ba, edges with 3 Ba, 2 Yb and 1 B, and corners with 2 Ba and 5 B. Through its 3 O, B1 shares edges with 3 Ba, and corners with 2 Ba and 2 Yb. Through its 3 O, B2 shares edges with 2 Ba and 1 Yb, and corners with 1 Ba and 3 Yb.", "The formation energy is relative to bcc Ba, fcc Yb, α-rhombohedral B, O₂ molecules and Cl₂ molecules.", "The BaCl₂ in the mixture lies 4 meV per atom below its usual form, which is in space group Pnma (COD 1528836).", "The relaxed crystal is itself among the listed phases, one from the Materials Project, and the Materials Project or the COD lists a sample in its space group.", "The magnetic order is undecided, since the lowest states are too close to rank with confidence.", "The gap depends on the order: in r²SCAN and on the same k-points, another state, with opposed spins and no net moment, has a gap that is 0.15 eV wider.", "The band gap is indirect, from Γ to the zone-boundary point k = (0.5, 0.5, 0). Both edges of the gap belong to the minority spin. The least direct gap within one spin lies at a point near k = (0.5, 0.42, −0.39). Here k is in the reciprocal axes of the conventional cell."]}, "run_times": {"relaxation_and_ground_state": ["The learned potential PET-MAD, first guess at the structure, which DFT may not use (24 atoms): 16 s on 4 vCPUs (AMD EPYC).", "r²SCAN single point (24 atoms, 24 k-points, spin-polarised): 2.4 min on 4 vCPUs (AMD EPYC).", "r²SCAN single point, 19 runs: from 13 s (24 atoms, 60 k-points, light settings) to 4.1 min (48 atoms, 60 k-points, spin-polarised) on 16 vCPUs (AMD EPYC), summing to 26 min.", "r²SCAN relaxation (24 atoms, 48 k-points, spin-polarised, 11 steps): 4.4 min on 16 vCPUs (AMD EPYC).", "r²SCAN single point with band energies, 3 runs (24 atoms, spin-polarised): from 59 s (36 k-points, bands at 20 k-points) to 2.9 min (120 k-points, bands at 117 k-points) on 16 vCPUs (AMD EPYC), summing to 6.4 min.", "r²SCAN+SOC single point with band energies, 2 runs (24 atoms, 36 k-points): 5.8 min (bands at 20 k-points) and 17 min (with a search for the band edges over many further k-points) on 16 vCPUs (AMD EPYC).", "Together these used 16 vCPU-hours."]}}